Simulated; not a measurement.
{"formula": "C22H32CoN2O10", "space_group": "P1", "property": "electric field gradients and quadrupole couplings", "method": {"name": "r²SCAN+rVV10", "program": "dft", "known_error": "In our tests on 74 crystals, none a known magnet or with a U, 83 quadrupole couplings lay typically 10% from the measured ones, but small ones can be far off, and in four salts with nearly degenerate d orbitals Fe's Mössbauer splittings were mostly 1.6 to 3 times too large."}, "notes": ["The gradients are for atoms at rest. Vzz is the tensor's principal value of largest size. A coupling is the size of eQVzz/h, for the isotope's tabulated quadrupole moment Q (Stone, IAEA, INDC(NDS)-0833, 2021). A site's number counts its element's sites in the structure's order.", "The gradients are those of the magnetic state, whose order, uneven filling of the orbitals or slight distortion can give a site a gradient or an asymmetry that the structure's symmetry forbids. Where it makes a site's atoms differ, the largest is given. An NQR line leaves out the hyperfine field of that order, which would split it.", "Our tests had no ²H, and no ¹⁴N in a molecule. Where water or a CH₃, NH₃ or NH₄ group turns, a measured coupling is an average, and can be far smaller.", "The remaining notes are on the crystal's structure and ground state.", "Without a U, the gap in r²SCAN+rVV10 of a compound with moments on an open d shell can be several times too narrow.", "r²SCAN+rVV10 can choose the wrong magnetic order, or give one to a crystal that really has none."], "caution": "Some of these results are doubtful; see the notes after them.", "values": {"sites": {"N1": {"Vzz_1e21_V_per_m2": -8.7, "asymmetry": 0.05, "isotope": "14N", "quadrupole_coupling_size_MHz": 4.3, "highest_NQR_line_MHz": 3.28}, "N2": {"Vzz_1e21_V_per_m2": -8.68, "asymmetry": 0.03, "isotope": "14N", "quadrupole_coupling_size_MHz": 4.29, "highest_NQR_line_MHz": 3.25}, "H1": {"Vzz_1e21_V_per_m2": 2.62, "asymmetry": 0.06, "isotope": "2H", "quadrupole_coupling_size_MHz": 0.181, "highest_NQR_line_MHz": 0.138}, "H2": {"Vzz_1e21_V_per_m2": 2.84, "asymmetry": 0.09, "isotope": "2H", "quadrupole_coupling_size_MHz": 0.196, "highest_NQR_line_MHz": 0.152}, "H3": {"Vzz_1e21_V_per_m2": 2.59, "asymmetry": 0.05, "isotope": "2H", "quadrupole_coupling_size_MHz": 0.179, "highest_NQR_line_MHz": 0.137}, "H4": {"Vzz_1e21_V_per_m2": 2.63, "asymmetry": 0.05, "isotope": "2H", "quadrupole_coupling_size_MHz": 0.182, "highest_NQR_line_MHz": 0.139}, "H5": {"Vzz_1e21_V_per_m2": 2.61, "asymmetry": 0.07, "isotope": "2H", "quadrupole_coupling_size_MHz": 0.18, "highest_NQR_line_MHz": 0.138}, "H6": {"Vzz_1e21_V_per_m2": 2.56, "asymmetry": 0.06, "isotope": "2H", "quadrupole_coupling_size_MHz": 0.177, "highest_NQR_line_MHz": 0.135}, "H7": {"Vzz_1e21_V_per_m2": 2.66, "asymmetry": 0.1, "isotope": "2H", "quadrupole_coupling_size_MHz": 0.184, "highest_NQR_line_MHz": 0.142}, "H8": {"Vzz_1e21_V_per_m2": 2.9, "asymmetry": 0.1, "isotope": "2H", "quadrupole_coupling_size_MHz": 0.2, "highest_NQR_line_MHz": 0.155}, "H9": {"Vzz_1e21_V_per_m2": 2.64, "asymmetry": 0.1, "isotope": "2H", "quadrupole_coupling_size_MHz": 0.182, "highest_NQR_line_MHz": 0.141}, "H10": {"Vzz_1e21_V_per_m2": 3.32, "asymmetry": 0.15, "isotope": "2H", "quadrupole_coupling_size_MHz": 0.229, "highest_NQR_line_MHz": 0.181}, "H11": {"Vzz_1e21_V_per_m2": 2.61, "asymmetry": 0.03, "isotope": "2H", "quadrupole_coupling_size_MHz": 0.18, "highest_NQR_line_MHz": 0.137}, "H12": {"Vzz_1e21_V_per_m2": 3.05, "asymmetry": 0.15, "isotope": "2H", "quadrupole_coupling_size_MHz": 0.211, "highest_NQR_line_MHz": 0.166}, "H13": {"Vzz_1e21_V_per_m2": 2.68, "asymmetry": 0.07, "isotope": "2H", "quadrupole_coupling_size_MHz": 0.185, "highest_NQR_line_MHz": 0.142}, "H14": {"Vzz_1e21_V_per_m2": 2.67, "asymmetry": 0.06, "isotope": "2H", "quadrupole_coupling_size_MHz": 0.185, "highest_NQR_line_MHz": 0.141}, "H15": {"Vzz_1e21_V_per_m2": 2.9, "asymmetry": 0.06, "isotope": "2H", "quadrupole_coupling_size_MHz": 0.2, "highest_NQR_line_MHz": 0.154}, "H16": {"Vzz_1e21_V_per_m2": 2.76, "asymmetry": 0.07, "isotope": "2H", "quadrupole_coupling_size_MHz": 0.191, "highest_NQR_line_MHz": 0.146}, "H17": {"Vzz_1e21_V_per_m2": 3.55, "asymmetry": 0.12, "isotope": "2H", "quadrupole_coupling_size_MHz": 0.246, "highest_NQR_line_MHz": 0.191}, "H18": {"Vzz_1e21_V_per_m2": 2.84, "asymmetry": 0.09, "isotope": "2H", "quadrupole_coupling_size_MHz": 0.196, "highest_NQR_line_MHz": 0.152}, "H19": {"Vzz_1e21_V_per_m2": 3.47, "asymmetry": 0.12, "isotope": "2H", "quadrupole_coupling_size_MHz": 0.24, "highest_NQR_line_MHz": 0.187}, "H20": {"Vzz_1e21_V_per_m2": 3.51, "asymmetry": 0.13, "isotope": "2H", "quadrupole_coupling_size_MHz": 0.242, "highest_NQR_line_MHz": 0.189}, "H21": {"Vzz_1e21_V_per_m2": 2.95, "asymmetry": 0.08, "isotope": "2H", "quadrupole_coupling_size_MHz": 0.204, "highest_NQR_line_MHz": 0.157}, "H22": {"Vzz_1e21_V_per_m2": 2.95, "asymmetry": 0.09, "isotope": "2H", "quadrupole_coupling_size_MHz": 0.204, "highest_NQR_line_MHz": 0.158}, "H23": {"Vzz_1e21_V_per_m2": 2.86, "asymmetry": 0.09, "isotope": "2H", "quadrupole_coupling_size_MHz": 0.198, "highest_NQR_line_MHz": 0.153}, "H24": {"Vzz_1e21_V_per_m2": 2.77, "asymmetry": 0.07, "isotope": "2H", "quadrupole_coupling_size_MHz": 0.191, "highest_NQR_line_MHz": 0.147}, "H25": {"Vzz_1e21_V_per_m2": 3.55, "asymmetry": 0.11, "isotope": "2H", "quadrupole_coupling_size_MHz": 0.246, "highest_NQR_line_MHz": 0.191}, "H26": {"Vzz_1e21_V_per_m2": 2.68, "asymmetry": 0.07, "isotope": "2H", "quadrupole_coupling_size_MHz": 0.185, "highest_NQR_line_MHz": 0.142}, "H27": {"Vzz_1e21_V_per_m2": 2.65, "asymmetry": 0.06, "isotope": "2H", "quadrupole_coupling_size_MHz": 0.183, "highest_NQR_line_MHz": 0.14}, "H28": {"Vzz_1e21_V_per_m2": 2.83, "asymmetry": 0.16, "isotope": "2H", "quadrupole_coupling_size_MHz": 0.196, "highest_NQR_line_MHz": 0.155}, "H29": {"Vzz_1e21_V_per_m2": 2.91, "asymmetry": 0.06, "isotope": "2H", "quadrupole_coupling_size_MHz": 0.201, "highest_NQR_line_MHz": 0.154}, "H30": {"Vzz_1e21_V_per_m2": 2.86, "asymmetry": 0.17, "isotope": "2H", "quadrupole_coupling_size_MHz": 0.198, "highest_NQR_line_MHz": 0.157}, "H31": {"Vzz_1e21_V_per_m2": 2.65, "asymmetry": 0.08, "isotope": "2H", "quadrupole_coupling_size_MHz": 0.183, "highest_NQR_line_MHz": 0.141}, "H32": {"Vzz_1e21_V_per_m2": 2.65, "asymmetry": 0.1, "isotope": "2H", "quadrupole_coupling_size_MHz": 0.183, "highest_NQR_line_MHz": 0.142}, "Co": {"Vzz_1e21_V_per_m2": -13.7, "asymmetry": 0.7, "Vzz_axis": "at 70° to its shortest bond (to O)", "isotope": "59Co", "quadrupole_coupling_size_MHz": 139, "highest_NQR_line_MHz": 28.2}, "C1": {"Vzz_1e21_V_per_m2": 3.95, "asymmetry": 0.1}, "C2": {"Vzz_1e21_V_per_m2": 2.61, "asymmetry": 0.28}, "C3": {"Vzz_1e21_V_per_m2": 2.66, "asymmetry": 0.24}, "C4": {"Vzz_1e21_V_per_m2": 2.65, "asymmetry": 0.33}, "C5": {"Vzz_1e21_V_per_m2": 2.62, "asymmetry": 0.45}, "C6": {"Vzz_1e21_V_per_m2": 4.05, "asymmetry": 0.41}, "C7": {"Vzz_1e21_V_per_m2": 4.19, "asymmetry": 0.18}, "C8": {"Vzz_1e21_V_per_m2": 1.98, "asymmetry": 0.2}, "C9": {"Vzz_1e21_V_per_m2": 3.06, "asymmetry": 0.09}, "C10": {"Vzz_1e21_V_per_m2": 2.32, "asymmetry": 0.67}, "C11": {"Vzz_1e21_V_per_m2": -3.55, "asymmetry": 0.04}, "C12": {"Vzz_1e21_V_per_m2": 2.85, "asymmetry": 0.23}, "C13": {"Vzz_1e21_V_per_m2": 2.18, "asymmetry": 0.22}, "C14": {"Vzz_1e21_V_per_m2": 1.8, "asymmetry": 0.37}, "C15": {"Vzz_1e21_V_per_m2": 1.74, "asymmetry": 0.32}, "C16": {"Vzz_1e21_V_per_m2": 2.08, "asymmetry": 0.11}, "C17": {"Vzz_1e21_V_per_m2": 2.93, "asymmetry": 0.18}, "C18": {"Vzz_1e21_V_per_m2": 3.11, "asymmetry": 0.19}, "C19": {"Vzz_1e21_V_per_m2": -3.56, "asymmetry": 0.15}, "C20": {"Vzz_1e21_V_per_m2": 2.58, "asymmetry": 0.54}, "C21": {"Vzz_1e21_V_per_m2": 1.99, "asymmetry": 0.15}, "C22": {"Vzz_1e21_V_per_m2": 4.07, "asymmetry": 0.43}, "O1": {"Vzz_1e21_V_per_m2": -10.0, "asymmetry": 0.92, "isotope": "17O", "quadrupole_coupling_size_MHz": 6.2, "highest_NQR_line_MHz": 1.66}, "O2": {"Vzz_1e21_V_per_m2": -15.8, "asymmetry": 0.87, "isotope": "17O", "quadrupole_coupling_size_MHz": 9.8, "highest_NQR_line_MHz": 2.65}, "O3": {"Vzz_1e21_V_per_m2": 15.0, "asymmetry": 0.61, "isotope": "17O", "quadrupole_coupling_size_MHz": 9.29, "highest_NQR_line_MHz": 2.62}, "O4": {"Vzz_1e21_V_per_m2": -12.1, "asymmetry": 0.65, "isotope": "17O", "quadrupole_coupling_size_MHz": 7.47, "highest_NQR_line_MHz": 2.09}, "O5": {"Vzz_1e21_V_per_m2": -13.9, "asymmetry": 0.78, "isotope": "17O", "quadrupole_coupling_size_MHz": 8.63, "highest_NQR_line_MHz": 2.37}, "O6": {"Vzz_1e21_V_per_m2": -13.4, "asymmetry": 0.81, "isotope": "17O", "quadrupole_coupling_size_MHz": 8.27, "highest_NQR_line_MHz": 2.26}, "O7": {"Vzz_1e21_V_per_m2": -12.1, "asymmetry": 0.67, "isotope": "17O", "quadrupole_coupling_size_MHz": 7.49, "highest_NQR_line_MHz": 2.09}, "O8": {"Vzz_1e21_V_per_m2": 14.8, "asymmetry": 0.56, "isotope": "17O", "quadrupole_coupling_size_MHz": 9.14, "highest_NQR_line_MHz": 2.6}, "O9": {"Vzz_1e21_V_per_m2": -10.2, "asymmetry": 0.87, "isotope": "17O", "quadrupole_coupling_size_MHz": 6.28, "highest_NQR_line_MHz": 1.7}, "O10": {"Vzz_1e21_V_per_m2": -14.9, "asymmetry": 0.89, "isotope": "17O", "quadrupole_coupling_size_MHz": 9.25, "highest_NQR_line_MHz": 2.49}}}, "structure": {"cell": {"a": 7.038, "b": 7.329, "c": 11.218, "alpha": 85.43, "beta": 75.92, "gamma": 85.77}, "sites": [["N", "1a", -0.01, -0.0002, 0.0001], ["N", "1a", 0.1714, 0.2119, 0.2982], ["H", "1a", -0.017, 0.2536, 0.9006], ["H", "1a", 0.0896, 0.7446, 0.5975], ["H", "1a", 0.0592, 0.0644, 0.8069], ["H", "1a", 0.1066, 0.1483, 0.4918], ["H", "1a", 0.0997, 0.4726, 0.3751], ["H", "1a", 0.1336, 0.8504, 0.3899], ["H", "1a", 0.1277, 0.785, 0.8847], ["H", "1a", 0.1385, 0.3586, 0.7044], ["H", "1a", 0.2504, 0.4756, 0.2249], ["H", "1a", 0.2807, 0.3704, 0.9927], ["H", "1a", 0.3652, 0.0249, 0.8922], ["H", "1a", 0.3872, 0.5762, 0.4261], ["H", "1a", 0.4096, 0.0239, 0.3075], ["H", "1a", 0.4211, 0.2381, 0.3698], ["H", "1a", 0.3751, 0.8791, 0.6661], ["H", "1a", 0.4693, 0.2215, 0.2075], ["H", "1a", 0.4205, 0.7433, 0.2222], ["H", "1a", 0.5112, 0.7045, 0.8283], ["H", "1a", 0.5516, 0.523, 0.039], ["H", "1a", 0.6186, 0.6621, 0.2545], ["H", "1a", 0.5946, 0.9812, 0.4676], ["H", "1a", 0.6695, 0.2008, 0.8207], ["H", "1a", 0.6917, 0.5026, 0.4735], ["H", "1a", 0.7155, 0.9229, 0.1081], ["H", "1a", 0.7439, 0.4381, 0.0807], ["H", "1a", 0.7131, 0.1427, 0.0287], ["H", "1a", 0.731, 0.941, 0.9471], ["H", "1a", 0.801, 0.5744, 0.88], ["H", "1a", 0.8598, 0.3537, 0.629], ["H", "1a", 0.9072, 0.8121, 0.2808], ["H", "1a", 0.9024, 0.2155, 0.4289], ["H", "1a", 0.9585, 0.7154, 0.0184], ["Co", "1a", 0.0867, 0.0981, 0.1497], ["C", "1a", -0.0018, 0.939, 0.4044], ["C", "1a", 0.0427, 0.1359, 0.413], ["C", "1a", 0.071, 0.1238, 0.8916], ["C", "1a", 0.0741, 0.8105, 0.9823], ["C", "1a", 0.1256, 0.4106, 0.2866], ["C", "1a", 0.2344, 0.7539, 0.0484], ["C", "1a", 0.2829, 0.1571, 0.888], ["C", "1a", 0.2968, 0.3513, 0.689], ["C", "1a", 0.3805, 0.1716, 0.2962], ["C", "1a", 0.3915, 0.2651, 0.7752], ["C", "1a", 0.4052, 0.4353, 0.5799], ["C", "1a", 0.5327, 0.8525, 0.6515], ["C", "1a", 0.5955, 0.267, 0.7535], ["C", "1a", 0.6089, 0.433, 0.557], ["C", "1a", 0.6078, 0.7584, 0.7441], ["C", "1a", 0.6547, 0.91, 0.5397], ["C", "1a", 0.7018, 0.3507, 0.6452], ["C", "1a", 0.7741, 0.002, 0.0221], ["C", "1a", 0.8102, 0.7199, 0.7239], ["C", "1a", 0.8568, 0.873, 0.5209], ["C", "1a", 0.9337, 0.7805, 0.613], ["C", "1a", 0.9516, 0.4542, 0.2306], ["O", "1a", 0.2748, 0.8628, 0.1201], ["O", "1a", 0.2855, 0.2357, 0.0024], ["O", "1a", 0.3033, 0.5163, 0.5004], ["O", "1a", 0.3159, 0.5975, 0.0304], ["O", "1a", 0.4789, 0.6903, 0.2886], ["O", "1a", 0.6878, 0.4764, 0.0106], ["O", "1a", 0.8693, 0.612, 0.2391], ["O", "1a", 0.8959, 0.62, 0.8045], ["O", "1a", 0.8994, 0.3308, 0.1741], ["O", "1a", 0.9187, 0.9412, 0.2978]], "relaxed_in": "r²SCAN+rVV10", "starting_structure": "a measured one from the Crystallography Open Database"}, "ground_state": {"method": "r²SCAN+rVV10", "program": "dft", "energy_above_hull_meV_per_atom": 148, "magnetic_order": "ferromagnetic", "kind_of_order_is_decided_in_this_method": false}, "notes_on_the_results": {"notes": ["By Löwdin's projections, Co's d orbitals hold 7.29 electrons, and dxy + dx²−y² − (dxz + dyz)/2 − dz² is −0.38, with z along the axis of Vzz. These counts move charge from anions to cations, so they compare only between sites with like neighbours, and to about 0.03 electron. A positive imbalance makes Vzz more positive, but uneven p orbitals, which aren't counted, often outweigh it.", "Where the asymmetry is near 1, Vzz's sign and axis say little.", "The remaining notes are on the crystal's structure and ground state.", "Its volume ends 6% smaller than in the measured structure from which it began. The calculation leaves out thermal and zero-point expansion.", "The magnetic order is undecided, since the lowest states are too close to rank with confidence. The spins lie 7.0 Å or more apart and hardly couple, so they would be paramagnetic at all but the lowest temperatures."]}, "run_times": {"this_property": ["r²SCAN+rVV10 single point with electric field gradients (67 atoms, 90 k-points, spin-polarised): 3.9 min on 16 vCPUs (AMD EPYC).", "r²SCAN+rVV10 single point (67 atoms, 90 k-points, spin-polarised): 3.3 min on 16 vCPUs (AMD EPYC).", "Together these used 1.9 vCPU-hours."]}}